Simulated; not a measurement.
{"formula": "Hf2Zr", "space_group": "Cmcm", "property": "orbital make-up of the electronic states", "method": {"name": "r²SCAN, with Löwdin's projections of the states", "program": "our DFT code", "known_error": "In our tests on 61 crystals, our DFT code and VASP agreed within 0.05 eV on a centre and 1 point on a share nine times in ten, but another choice of orbitals often changes a share by 10 to 60% of itself, and typically moves a centre by 0.1 eV, or by 0.3 for an early metal's d and 0.7 for a metal's p."}, "notes": ["Our DFT code projects the states on free atoms' orbitals, made orthogonal by Löwdin's method, and our own script averages over energy, so counts and shares are approximate.", "A shell's centre is the mean energy of the middle 80% of its filled states, over all its element's atoms, and its marks are the means around their 10% and 90% points. Its count includes its share of the bonds, so a formally empty shell has one too.", "Energies are from the Fermi level, and states are counted down to −17 eV. A shell may have gaps between its marks, so its centre is a mean and needn't be a level. Weight in a distant band can pull a mark far out, and the centre too.", "Densities of states are of both spins, and are converged to about 5%, except beside narrow peaks and in dips. Those at the Fermi level are averaged over about 0.1 eV, so beside a steep edge they take in its tail.", "The rest of the states lies in shells that aren't named, such as most elements' outer s, or in no orbital, as between the atoms. Most metals' empty p shells aren't projected on, so their neighbours' counts and shares take in part of that weight.", "These states are calculated without spin–orbit coupling, which would split Hf 5d."], "structure": {"cell": {"a": 3.216, "b": 16.716, "c": 5.074}, "sites": [["Hf", "4c", 0, 0.1131, 0.25], ["Hf", "4c", 0, 0.7762, 0.25], ["Zr", "4c", 0, 0.4438, 0.25]], "relaxed_in": "r²SCAN", "starting_structure": "a calculated one from the Alexandria database"}, "values": {"filled_shells": {"Hf 5d": {"electrons_per_atom": 3.0, "centre_eV": -1.73, "lower_mark_eV": -3.4, "upper_mark_eV": -0.5}, "Zr 4d": {"electrons_per_atom": 3.1, "centre_eV": -1.64, "lower_mark_eV": -3.2, "upper_mark_eV": -0.5}}, "states_at_the_fermi_level_per_eV_per_atom": 0.64, "mean_states_per_eV_per_atom_in_ranges_from_the_fermi_level": {"−1.5 to 0 eV": 1.07, "−0.3 to 0 eV": 0.62, "0 to 0.3 eV": 0.96, "0 to 1.5 eV": 1.45}, "shares_at_the_fermi_level_percent": {"Hf 5d": 54, "Zr 4d": 34, "the rest": 12}, "states_at_the_fermi_level_per_eV_per_atom_of_its_element": {"Hf 5d": 0.51, "Zr 4d": 0.65}}, "ground_state": {"method": "r²SCAN", "program": "our DFT code", "energy_above_hull_meV_per_atom": 19, "magnetic_order": "none"}, "notes_on_the_results": {"notes": ["Within 1.5 eV of the Fermi level the density of states, per eV and atom and averaged over about 0.1 eV, is highest (1.62) at −0.90 eV. It stays above half of that from −2.78 to −0.58 eV, which reaches beyond those 1.5 eV. Within 1.5 eV of the Fermi level it is lowest (0.54) at −0.40 eV."]}, "run_times": {"this_property": ["Our DFT code, r²SCAN single point with density of states (6 atoms, 847 k-points, 5,733-point k-mesh for the density of states): 32 s on 16 vCPUs (AMD EPYC)."]}}